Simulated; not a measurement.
{"conductor": "RhSi (B20)", "space_group": "P2_13 (198)", "shape": "a free-standing wire along [100]", "atoms_in_the_bare_cut's_repeat": "Rh5Si5", "nominal_diameter_nm_at_r²SCAN's_lattice": 0.59, "series": ["The wires of RhSi (B20) along [100]"], "about": "The ballistic conductance counts the channels that are open along the current, with the atoms at rest. It's the most that this perfect periodic structure could pass, with ideal contacts, and isn't a resistivity: a real line conducts far less once it's longer than a mean free path, and roughness can scatter its surface's states most.", "method": "Plane-wave PAW DFT in VASP, in r²SCAN, PBEsol, RPBE and PBEsol+SOC, at 450 eV, with the datasets Si and Rh_pv, about 11 Å of vacuum and no dipole correction. The structure is r²SCAN's, and in PBEsol and RPBE it's scaled evenly to that method's own bulk volume, without being relaxed again. PBEsol+SOC adds spin–orbit coupling to PBEsol's converged potential, without further self-consistency. The self-consistent run, which gives the work function, has a Gaussian smearing of 0.06 eV, and k-points that span 60 Å or more. In its fixed potential we took the bands and their slopes at 53 k-points in r²SCAN, on a mesh that is 10 times as fine near the Fermi level. Our own script then continued each level linearly across its cell of that mesh, found the chemical potential at 300 K, and averaged the number of open channels over the electrons' energies. The bulk's values are calculated likewise, along the same direction. The nominal diameter and cross-section are those of a cylinder that holds the conductor's atoms at the bulk's mean volume for an atom. The excess energy is at 0 K, over as much of the bulk crystal as its atoms make. 1 fΩ m² is 10⁻¹⁵ Ω m², and one quantum is 77.5 µS.", "structure_found_by": "Of the round cuts of about this diameter through the crystal, we took the one that breaks the fewest bonds for its girth and keeps near the formula, by a count of bonds and not by DFT. It keeps r²SCAN's bulk lattice along its axis, in the shortest repeat. PBEsol relaxed all its atoms, both as cut and from a shaken start with no symmetry. The shaken one ended no lower, to within 5 meV, so r²SCAN then relaxed the other. Longer repeats and other packings weren't searched, so it needn't be the lowest form, and a real wire might reconstruct or break up. r²SCAN's relaxation has 0.1 eV of smearing, and k-points that span 40 Å or more. With those it also tried a start with parallel moments and one with mixed signs. No moment of 0.1 μB stayed that lowers the cell by 3 meV, so the final runs start with no spin. r²SCAN was also searched again with its final run's settings, from parallel and mixed moments, and the lowest settled state is taken if it's over 3 meV lower, in that method alone and with no further relaxation.", "tests": "Our sums gave free electrons' exact conductance within 1% in one, two and three dimensions, but they can miscount at a node or a small gap, usually upwards, unless the mesh there is very fine. Several metals' bulk conductances are within about 1% of those that a second code, our DFT code, gave by another method, and CoSi's and CuAl2's within 3%. A finer mesh moved most tested bulks' by at most about 1%. In six wires, of Cu, Ru, Mo, NiAl, CoSi and NbAs, a cutoff of 600 eV, 5 Å more vacuum or denser k-points in the self-consistent run moved r²SCAN's conductance by at most 1.3%, its excess energy by 0.2% and its work function by 0.09 eV (2%). Two other settings matter more. ", "lab_check": "The conductance hasn't been checked against measurements. The work functions missed our check, on 24 clean faces of ten elements, in films of 1.5 nm or more, against Derry, Kern and Worth's recommended values (as arXiv:1902.07811 quotes them). On average r²SCAN's were 0.28 eV (5.9%) off, PBEsol's 0.20 eV (4.2%) and RPBE's 0.41 eV (8.7%), mostly too low, where our mark was 5%. Their changes between faces were 38 to 43% off, against a mark of 35%, though about 89% had the right sign.", "doubts": ["Some of these results are doubtful; see the notes after them."], "results": {"r²SCAN": {"ballistic_conductance_along": {"[100]": {"in_quanta_of_2e2_over_h": 1.0, "per_area_of_the_cross_section_per_fOhm_m2": 0.283, "the_bulk's_per_fOhm_m2": 0.0956, "over_the_bulk's": 2.95, "quanta_with_the_chemical_potential_shifted_by_eV": {"-0.2": 1.35, "-0.1": 1.01, "+0.1": 1.0, "+0.2": 1.01}, "conductivity_over_the_bulk's_if_all_states_had_one_lifetime": 6.45}}, "density_of_states_at_the_chemical_potential_per_eV_and_atom_of_the_conductor": 0.0931, "the_bulk's_density_of_states": 0.126, "work_function_eV": 4.75, "excess_energy_eV_per_atom": 0.893, "excess_energy_per_nominal_surface_J_m2": 1.64}, "PBEsol": {"lengths_scaled_by": 0.9973, "ballistic_conductance_along": {"[100]": {"in_quanta_of_2e2_over_h": 1.0, "per_area_of_the_cross_section_per_fOhm_m2": 0.284, "the_bulk's_per_fOhm_m2": 0.0982, "over_the_bulk's": 2.89, "quanta_with_the_chemical_potential_shifted_by_eV": {"-0.2": 1.34, "-0.1": 1.01, "+0.1": 1.0, "+0.2": 1.02}, "conductivity_over_the_bulk's_if_all_states_had_one_lifetime": 6.1}}, "density_of_states_at_the_chemical_potential_per_eV_and_atom_of_the_conductor": 0.101, "the_bulk's_density_of_states": 0.132, "work_function_eV": 4.76, "excess_energy_eV_per_atom": 1.027, "excess_energy_per_nominal_surface_J_m2": 1.9}, "RPBE": {"lengths_scaled_by": 1.0112, "ballistic_conductance_along": {"[100]": {"in_quanta_of_2e2_over_h": 1.0, "per_area_of_the_cross_section_per_fOhm_m2": 0.276, "the_bulk's_per_fOhm_m2": 0.102, "over_the_bulk's": 2.71, "quanta_with_the_chemical_potential_shifted_by_eV": {"-0.2": 1.47, "-0.1": 1.02, "+0.1": 1.0, "+0.2": 1.01}, "conductivity_over_the_bulk's_if_all_states_had_one_lifetime": 6.04}}, "density_of_states_at_the_chemical_potential_per_eV_and_atom_of_the_conductor": 0.102, "the_bulk's_density_of_states": 0.147, "work_function_eV": 4.59, "excess_energy_eV_per_atom": 0.729, "excess_energy_per_nominal_surface_J_m2": 1.31}, "PBEsol+SOC": {"lengths_scaled_by": 0.9973, "ballistic_conductance_along": {"[100]": {"in_quanta_of_2e2_over_h": 1.0, "per_area_of_the_cross_section_per_fOhm_m2": 0.284, "the_bulk's_per_fOhm_m2": 0.0955, "over_the_bulk's": 2.97, "quanta_with_the_chemical_potential_shifted_by_eV": {"-0.2": 1.33, "-0.1": 1.01, "+0.1": 1.0, "+0.2": 1.01}, "conductivity_over_the_bulk's_if_all_states_had_one_lifetime": 6.29}}, "density_of_states_at_the_chemical_potential_per_eV_and_atom_of_the_conductor": 0.103, "the_bulk's_density_of_states": 0.131}}, "agreement_on_the_conductance_per_area": {"[100]": {"range_across_methods_as_percent_of_their_mean": 3, "it_is": "above the bulk's in every method"}}, "inside_the_wire": {"about": "In r²SCAN. The shares of the conductance along [100] weigh each state by its projections on the atoms' spheres, which favour d orbitals.", "a_bond_joins_atoms_of_the_ideal_cut_within_A": 2.98, "percent_of_the_bulk's_bonds_lost": 45, "mean_change_in_a_bond's_length_percent": 4.2, "widest_distance_across_between_nuclei_A": 4.3, "percent_of_atoms_that_lost_a_bond": 100, "percent_of_the_conductance_on_those": 100}, "structure_in_r²SCAN": {"repeat_A": [[4.6857, 0.0, 0.0]], "currents'_directions": {"[100]": [1.0, 0.0, 0.0]}, "atoms_A": [["Si", 3.677, 4.464, 5.403], ["Rh", 1.335, 4.052, 5.526], ["Si", 0.368, 5.131, 8.717], ["Rh", 1.185, 2.951, 8.344], ["Rh", 2.699, 5.322, 8.862], ["Rh", 4.506, 6.147, 6.751], ["Rh", 3.604, 2.443, 6.521], ["Si", 3.529, 3.171, 8.714], ["Si", 2.152, 5.909, 6.728], ["Si", 1.261, 1.91, 6.314]]}, "notes_on_the_results": {"doubts": ["An atom moved by 1.4 Å from the ideal cut, so this has partly rebuilt itself, and may no longer have the named faces or the crystal's packing."]}, "run_times": ["r²SCAN relaxation of a bulk crystal, in VASP, 2 runs (8 atoms): 53 to 181 s each on 16 vCPUs (AMD EPYC).", "r²SCAN bands of a bulk crystal, in VASP (8 atoms): 1,156 s on 32 vCPUs (Intel Xeon).", "PBEsol relaxation of a bulk crystal, in VASP, 2 runs (8 atoms): 17 to 56 s each on 16 vCPUs (AMD EPYC, Intel Xeon).", "PBEsol bands of a bulk crystal, in VASP (8 atoms): 539 s on 32 vCPUs (AMD EPYC).", "RPBE relaxation of a bulk crystal, in VASP, 2 runs (8 atoms): 51 to 68 s each on 16 vCPUs (AMD EPYC, Intel Xeon).", "RPBE bands of a bulk crystal, in VASP (8 atoms): 1,160 s on 32 vCPUs (Intel Xeon).", "PBEsol bands with spin–orbit coupling of a bulk crystal, in VASP (8 atoms): 4,425 s on 32 vCPUs (Intel Xeon).", "PBEsol relaxation of a wire, in VASP, which ended unfinished, 2 runs (10 atoms): 432 to 514 s each on 16 vCPUs (AMD EPYC).", "PBEsol relaxation of a wire, in VASP, 2 runs (10 atoms): 216 to 313 s each on 16 vCPUs (AMD EPYC).", "r²SCAN relaxation of a wire, in VASP (10 atoms): 237 s on 16 vCPUs (Intel Xeon).", "r²SCAN single point of a wire, in VASP, 4 runs (10 atoms): 223 to 421 s each on 16 vCPUs (AMD EPYC, Intel Xeon).", "r²SCAN bands of a wire, in VASP (10 atoms): 1,157 s on 16 vCPUs (Intel Xeon).", "r²SCAN single point of a bulk crystal, in VASP (8 atoms): 276 s on 16 vCPUs (AMD EPYC).", "PBEsol bands of a wire, in VASP (10 atoms): 407 s on 16 vCPUs (Intel Xeon).", "PBEsol single point of a bulk crystal, in VASP (8 atoms): 320 s on 16 vCPUs (Intel Xeon).", "RPBE bands of a wire, in VASP (10 atoms): 490 s on 16 vCPUs (Intel Xeon).", "RPBE single point of a bulk crystal, in VASP (8 atoms): 149 s on 16 vCPUs (AMD EPYC).", "PBEsol bands with spin–orbit coupling of a wire, in VASP (10 atoms): 1,420 s on 16 vCPUs (AMD EPYC)."]}